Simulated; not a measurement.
{"formula": "Sc2AgIn", "space_group": "P4/mmm", "property": "electric field gradients and quadrupole couplings", "method": {"name": "r²SCAN", "program": "dft", "known_error": "In our tests on 74 crystals, 83 quadrupole couplings of various elements lay typically 10% from the measured ones, and within 25% four times in five, though small ones can be far off."}, "notes": ["The gradients are for atoms at rest. Vzz is the tensor's principal value of largest size. A coupling is the size of eQVzz/h, for the isotope's tabulated quadrupole moment Q (Stone, IAEA, INDC(NDS)-0833, 2021).", "Spin–orbit coupling is left out, which can move the gradients at and beside In. In our tests it moved some heavy elements' by next to nothing, and Bi's in Bi₂Se₃ by over half."], "caution": "Some of these results are doubtful; see the notes after them.", "values": {"sites": {"Sc": {"Vzz_1e21_V_per_m2": 0.1, "asymmetry": 0.0, "isotope": "45Sc", "quadrupole_coupling_size_MHz": 0.512, "highest_NQR_line_MHz": 0.11}, "Ag": {"Vzz_1e21_V_per_m2": 3.79, "asymmetry": 0.0}, "In": {"Vzz_1e21_V_per_m2": -7.83, "asymmetry": 0.0, "Vzz_axis": "along c", "isotope": "115In", "quadrupole_coupling_size_MHz": 146, "highest_NQR_line_MHz": 24.4}}}, "structure": {"cell": {"a": 3.435, "c": 7.187}, "sites": [["Sc", "2g", 0, 0, 0.234], ["Ag", "1c", 0.5, 0.5, 0], ["In", "1d", 0.5, 0.5, 0.5]], "relaxed_in": "r²SCAN", "starting_structure": "a calculated one from the Open Quantum Materials Database"}, "ground_state": {"method": "r²SCAN", "program": "dft", "energy_above_hull_meV_per_atom": 12, "magnetic_order": "none"}, "notes_on_the_results": {"notes": ["By Löwdin's projections, In's p orbital along the axis of Vzz holds 1.08 electrons, and the two across it 0.84 each on average. These counts move charge from anions to cations, so they compare only between sites with like neighbours, and to about 0.03 electron. In our tests such counts followed large changes of a gradient, but not always those of about 10%.", "At Sc and Ag, a coarser mesh of k-points may change the gradient by up to a quarter, or by 0.04 × 10²¹ V/m² where it is small.", "The remaining notes are on the crystal's structure and ground state.", "Another structure of this formula, one from the Materials Project in space group Fm-3m, lies 11 meV per atom below the crystal."]}, "run_times": {"this_property": ["r²SCAN single point with electric field gradients (4 atoms, 11,638 k-points): 9 s on 16 vCPUs (AMD EPYC).", "r²SCAN single point with electric field gradients (4 atoms, 4,624 k-points): 19 s on 4 vCPUs (AMD EPYC).", "r²SCAN single point (4 atoms, 2,400 k-points): 19 s on 4 vCPUs (AMD EPYC).", "Together these used 4.9 vCPU-minutes."]}}